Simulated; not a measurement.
{"formula": "C", "crystal": "diamond", "space_group": "Fd-3m", "property": "how much a point defect lowers the lattice thermal conductivity", "of": {"defect": "Fe between the atoms", "charge": 1, "unpaired_electrons": 1, "masses_amu": {"Fe": 55.8}, "1e20_per_cm3_as_percent_of_the_atoms": 0.056}, "series": ["Defects between the atoms in diamond, at a charge of +1, as scatterers of heat", "Fe between the atoms in diamond, at each charge, as a scatterer of heat", "Fe between the atoms in different crystals, at a charge of +1, as a scatterer of heat"], "method": {"programs": "VASP 6.6.1 for the forces, phono3py 4.13 for three-phonon scattering and the Boltzmann equation, FourPhonon 1.3 for four-phonon scattering, and our own scripts for the sum over the three lowest branches, isotope scattering (by Tamura's formula), relaxations, force constants and T-matrix", "steps": ["The defect's spin and starting structure were taken from a separate search of ours in VASP, among several structures. By that search's energies in r²SCAN, set against HSE06's band edges, this is its stable charge for Fermi levels from 0.26 to 1.7 eV above the valence-band top, in a gap of 5.3 eV.", "It was relaxed in r²SCAN in supercells of 64 and 216 sites, and from r²SCAN's structure in HSE06 and in PBEsol in 64, each at that method's own lattice constants, in a uniform background charge, with its spin held. Since one k-point can distort a defect in the small supercell, r²SCAN relaxed it there with 4 symmetric ones, and the force that one alone then leaves was taken out of the other two methods' relaxations. Its distances and stretching constants are given for the large supercell in r²SCAN, and for the small one in the other two. ", "In each of those, force constants were calculated for the guest and its first neighbours, and for any far-moved or spin-bearing atoms and their neighbours, by moves of ±0.02 Å, with symmetry used for equivalent atoms. HSE06 and PBEsol take the change from the small supercell to the large one from r²SCAN. Further out, to about 7 Å, the change in the force constants comes from the defect's strain and the pure crystal's third-order constants.", "Each phonon's rate of scattering is the T-matrix's, which holds to all orders for one defect in an endless crystal (after Mingo and others, 2010). It's averaged over the defect's orientations, multiplied by the concentration, and added to the phonon's other rates. A rate that is given for a frequency is a weighted mean over the phonons within about 12% of it, each scaled to it as the fourth power (or within about 20% and as the square, for the pure crystal's). So near a sharp resonance it can be far from the rate at that very frequency. Mass and bonds interfere, so their separate parts don't add up to the whole. A resonance here is a frequency at which one scattering channel's phase shift rises through an odd multiple of π/2, where that channel scatters as strongly as it can. It may be sharp or very broad, and is counted only if the shift goes on by at least 0.1π before it falls back. The shifts are found with the crystal's spectrum smoothed over about 0.2% of its highest frequency, so a resonance that needs a sharper feature of that spectrum, such as a flat band's edge, isn't counted. In 200 tests on coarser grids of frequencies and wavevectors, 96% gave the same result within 3%. In the others the lowest resonance moved by up to 60%, or was found on only one grid.", "The pure crystal was relaxed in each method, at 0 K and with no thermal expansion. HSE06's was relaxed in r²SCAN with the hybrid's change in the forces and stress added, as found in a supercell of 64 atoms.", "Its harmonic force constants come from moving each atom by ±0.02 Å, in r²SCAN in a supercell of 216 atoms. HSE06's and PBEsol's are those, plus the method's own difference from r²SCAN in 64 atoms. Each supercell has one k-point, away from Γ, and a cutoff of 420 eV.", "Its third- and fourth-order constants were fitted to the forces in small, randomly shaken supercells, in r²SCAN and in PBEsol. HSE06 has no fit of its own. It takes r²SCAN's, with the third order multiplied by 1.06, the ratio of the two methods' cubic forces in one shaken supercell.", "The conductivity is the lattice's alone, with three-phonon, four-phonon and natural isotope scattering, and is a mean over directions unless one is named. Relaxation times were summed over a mesh of 29,791 wavevectors, except in the three lowest branches, which our own script summed over 6,000 distinct ones that crowd towards Γ. There the three- and four-phonon rates are interpolated, with the three-phonon ones near Γ calculated on meshes two and four times as fine. For longer waves than were calculated, both are taken to fall as the square of the frequency. What the full solution of the Boltzmann equation adds to the relaxation times' result was taken from a mesh of 9,261 wavevectors, and the tunnelling between branches was added."], "known_error": "This method missed our pass mark against measurements at 300 K. For 11 impurities that give few free carriers, r²SCAN's added thermal resistivity is typically off by a factor of 1.6, either way, where the mark was 1.5. The worst three are off by 2.5 to 3, and the conductivity itself typically by 22%. Of 21 pairs of their samples that differ clearly, 15 are in the right order. A twelfth impurity gave no result. No interstitial is in that check. It's much worse for dopants that give free carriers. For five in Si, 3C-SiC and GaN, the measured added resistivity is typically four times r²SCAN's, and can be far more, probably because the carriers' own scattering is left out. So these values aren't those of a crystal with that many free carriers. The change in the force constants is cut off beyond the nearest atoms, in every method alike. Against r²SCAN's own forces for a frozen sound wave, on ten dopants, that put the bonds' part of the scattering off by about 10% in the middle of the acoustic band, and by a typical factor of 1.5 (2.7 at worst) at the lowest frequencies tested, either way. Against published calculations of 12 defects, r²SCAN's added resistivity is within 40% for nine. For three shallow dopants it's about two to four times smaller than theirs, which we haven't explained."}, "results": {"r²SCAN": {"mean_conductivity_at_300_K_without_free_carriers_W_per_m_K": {"pure": 2250, "1e17 per cm³": 2220, "1e18 per cm³": 1990, "1e19 per cm³": 1150, "1e20 per cm³": 369, "1e21 per cm³": 115}, "defects_per_cm3_that_lower_it_by": {"a tenth": 8.5e+17, "half": 1e+19}, "with_1e20_defects_per_cm3": {"fall_at_300_K_percent": 84, "added_thermal_resistivity_at_300_K_m_K_per_kW": 2.3, "conductivity_at_300_K_with_part_of_the_scattering_W_per_m_K": {"the change of the bonds alone, as if the guest had no mass": 470}, "other_conductivities_W_per_m_K": {"at 200 K": {"pure": 4770, "with_defects": 643}, "at 400 K": {"pure": 1540, "with_defects": 313}, "at 600 K": {"pure": 964, "with_defects": 283}, "with boundaries that limit free paths to 20 nm, at 300 K": {"pure": 77.9, "with_defects": 53.4}, "with boundaries that limit free paths to 100 nm, at 300 K": {"pure": 314, "with_defects": 115}, "with boundaries that limit free paths to 1000 nm, at 300 K": {"pure": 1220, "with_defects": 185}}, "below_which_half_of_the_heat_is_carried_by_relaxation_times_at_300_K": {"frequency_THz": {"pure": 14}, "free_path_nm": {"pure": 500}}, "mean_scattering_rates_of_phonons_at_300_K_per_ns": {"4 THz": {"by_the_defects": 3.5, "by_their_bonds_alone": 1.8, "in_the_pure_crystal": 4.3}, "6 THz": {"by_the_defects": 41, "by_their_bonds_alone": 12, "in_the_pure_crystal": 8.7}, "8 THz": {"by_the_defects": 510, "by_their_bonds_alone": 55, "in_the_pure_crystal": 13}, "12 THz": {"by_the_defects": 190, "by_their_bonds_alone": 270, "in_the_pure_crystal": 19}, "16 THz": {"by_the_defects": 220, "by_their_bonds_alone": 220, "in_the_pure_crystal": 21}, "24 THz": {"by_the_defects": 210, "by_their_bonds_alone": 210, "in_the_pure_crystal": 40}}}, "lowest_resonance": {"frequency_THz": 7.5}, "the_guest's_neighbours": [{"to": "2 C", "distance_Å": 1.75, "stretching_constant_eV_per_Å2": 23.4}, {"to": "1 C", "distance_Å": 1.76, "stretching_constant_eV_per_Å2": 25.8}, {"to": "1 C", "distance_Å": 1.86, "stretching_constant_eV_per_Å2": 17.2}, {"to": "2 C", "distance_Å": 1.86, "stretching_constant_eV_per_Å2": 16.1}, {"to": "1 C", "distance_Å": 1.87, "stretching_constant_eV_per_Å2": 14.5}, {"to": "1 C", "distance_Å": 1.95, "stretching_constant_eV_per_Å2": 13.9}, {"to": "2 C", "distance_Å": 2.04, "stretching_constant_eV_per_Å2": 8.4}], "principal_stiffnesses_against_moving_that_atom_alone_eV_per_Å2": {"Fe": [43.5, 49.2, 71.2]}}, "HSE06": {"mean_conductivity_at_300_K_without_free_carriers_W_per_m_K": {"pure": 2510, "1e17 per cm³": 2470, "1e18 per cm³": 2180, "1e19 per cm³": 1200, "1e20 per cm³": 350, "1e21 per cm³": 97.4}, "defects_per_cm3_that_lower_it_by": {"a tenth": 7.2e+17, "half": 8.9e+18}, "with_1e20_defects_per_cm3": {"fall_at_300_K_percent": 86, "added_thermal_resistivity_at_300_K_m_K_per_kW": 2.5, "conductivity_at_300_K_with_part_of_the_scattering_W_per_m_K": {"the change of the bonds alone, as if the guest had no mass": 411}, "other_conductivities_W_per_m_K": {"at 200 K": {"pure": 5440, "with_defects": 537}, "at 400 K": {"pure": 1700, "with_defects": 317}, "at 600 K": {"pure": 1060, "with_defects": 302}, "with boundaries that limit free paths to 20 nm, at 300 K": {"pure": 79.3, "with_defects": 55.1}, "with boundaries that limit free paths to 100 nm, at 300 K": {"pure": 323, "with_defects": 120}, "with boundaries that limit free paths to 1000 nm, at 300 K": {"pure": 1300, "with_defects": 182}}, "below_which_half_of_the_heat_is_carried_by_relaxation_times_at_300_K": {"frequency_THz": {"pure": 14}, "free_path_nm": {"pure": 580}}, "mean_scattering_rates_of_phonons_at_300_K_per_ns": {"4 THz": {"by_the_defects": 10, "by_their_bonds_alone": 5.9, "in_the_pure_crystal": 3.3}, "6 THz": {"by_the_defects": 410, "by_their_bonds_alone": 65, "in_the_pure_crystal": 6.9}, "8 THz": {"by_the_defects": 340, "by_their_bonds_alone": 390, "in_the_pure_crystal": 11}, "12 THz": {"by_the_defects": 170, "by_their_bonds_alone": 180, "in_the_pure_crystal": 17}, "16 THz": {"by_the_defects": 230, "by_their_bonds_alone": 190, "in_the_pure_crystal": 19}, "24 THz": {"by_the_defects": 200, "by_their_bonds_alone": 200, "in_the_pure_crystal": 38}}}, "lowest_resonance": {"frequency_THz": 5.6}, "the_guest's_neighbours": [{"to": "1 C", "distance_Å": 1.72, "stretching_constant_eV_per_Å2": 28.6}, {"to": "2 C", "distance_Å": 1.73, "stretching_constant_eV_per_Å2": 25.3}, {"to": "1 C", "distance_Å": 1.82, "stretching_constant_eV_per_Å2": 19.7}, {"to": "3 C", "distance_Å": 1.85, "stretching_constant_eV_per_Å2": 17.3}, {"to": "1 C", "distance_Å": 1.93, "stretching_constant_eV_per_Å2": 15.5}, {"to": "2 C", "distance_Å": 1.99, "stretching_constant_eV_per_Å2": 10.6}], "principal_stiffnesses_against_moving_that_atom_alone_eV_per_Å2": {"Fe": [45.3, 51.6, 73.3]}}, "PBEsol": {"mean_conductivity_at_300_K_without_free_carriers_W_per_m_K": {"pure": 2220, "1e17 per cm³": 2190, "1e18 per cm³": 1980, "1e19 per cm³": 1160, "1e20 per cm³": 377, "1e21 per cm³": 117}, "defects_per_cm3_that_lower_it_by": {"a tenth": 8.8e+17, "half": 1.1e+19}, "with_1e20_defects_per_cm3": {"fall_at_300_K_percent": 83, "added_thermal_resistivity_at_300_K_m_K_per_kW": 2.2, "conductivity_at_300_K_with_part_of_the_scattering_W_per_m_K": {"the change of the bonds alone, as if the guest had no mass": 492}, "other_conductivities_W_per_m_K": {"at 200 K": {"pure": 4770, "with_defects": 664}, "at 400 K": {"pure": 1510, "with_defects": 319}, "at 600 K": {"pure": 934, "with_defects": 286}, "with boundaries that limit free paths to 20 nm, at 300 K": {"pure": 79.5, "with_defects": 54.7}, "with boundaries that limit free paths to 100 nm, at 300 K": {"pure": 319, "with_defects": 118}, "with boundaries that limit free paths to 1000 nm, at 300 K": {"pure": 1210, "with_defects": 190}}, "below_which_half_of_the_heat_is_carried_by_relaxation_times_at_300_K": {"frequency_THz": {"pure": 14}, "free_path_nm": {"pure": 490}}, "mean_scattering_rates_of_phonons_at_300_K_per_ns": {"4 THz": {"by_the_defects": 3.4, "by_their_bonds_alone": 1.6, "in_the_pure_crystal": 4.1}, "6 THz": {"by_the_defects": 38, "by_their_bonds_alone": 11, "in_the_pure_crystal": 8.2}, "8 THz": {"by_the_defects": 480, "by_their_bonds_alone": 49, "in_the_pure_crystal": 13}, "12 THz": {"by_the_defects": 180, "by_their_bonds_alone": 250, "in_the_pure_crystal": 19}, "16 THz": {"by_the_defects": 220, "by_their_bonds_alone": 210, "in_the_pure_crystal": 22}, "24 THz": {"by_the_defects": 200, "by_their_bonds_alone": 200, "in_the_pure_crystal": 42}}}, "lowest_resonance": {"frequency_THz": 7.6}, "the_guest's_neighbours": [{"to": "1 C", "distance_Å": 1.74, "stretching_constant_eV_per_Å2": 26.6}, {"to": "2 C", "distance_Å": 1.75, "stretching_constant_eV_per_Å2": 24.1}, {"to": "1 C", "distance_Å": 1.83, "stretching_constant_eV_per_Å2": 18.6}, {"to": "2 C", "distance_Å": 1.85, "stretching_constant_eV_per_Å2": 16.5}, {"to": "1 C", "distance_Å": 1.86, "stretching_constant_eV_per_Å2": 15.1}, {"to": "1 C", "distance_Å": 1.94, "stretching_constant_eV_per_Å2": 14.2}, {"to": "2 C", "distance_Å": 2.01, "stretching_constant_eV_per_Å2": 8.9}], "principal_stiffnesses_against_moving_that_atom_alone_eV_per_Å2": {"Fe": [43.8, 50.1, 70.3]}}}, "agreement": "At 300 K, 1e20 of these defects per cm³ lower the mean conductivity by 84% in r²SCAN, 86% in HSE06 and 83% in PBEsol. So the methods agree closely on the added resistivity, whose largest value is 1.12 times the smallest. The lowest resonance is at 7.5 THz in r²SCAN, 5.6 THz in HSE06 and 7.6 THz in PBEsol.", "structure": {"host": {"cell_in_Å": {"r²SCAN": {"a": 3.561}, "HSE06": {"a": 3.543}, "PBEsol": {"a": 3.555}}, "sites_in_r²SCAN": [["C", "8a", 0.125, 0.125, 0.125]], "origin_choice": 2, "starting_structure": "a measured one from the Crystallography Open Database"}, "the_guest's_place_in_r²SCAN_as_fractions_of_the_cell": [0.863, 0.339, 0.839], "nearby_atoms_in_r²SCAN_in_Å_from_the_guest_with_x_along_a_and_y_in_the_plane_of_a_and_b": [["Fe", 0.0, 0.0, 0.0], ["C", 1.08, -0.67, 1.21], ["C", 1.08, 1.21, -0.67], ["C", -0.82, -1.1, -1.1], ["C", -0.94, 1.13, 1.13], ["C", -0.06, -1.86, -0.1], ["C", -0.06, -0.1, -1.86], ["C", -1.84, 0.26, 0.26], ["C", 1.93, 0.17, 0.17], ["C", 0.06, 0.16, 2.03], ["C", 0.06, 2.03, 0.16]]}, "notes": {"on all the methods": ["These values are for this defect alone, spread at random, with no clusters or precipitates. The higher concentrations may be far more than the crystal can dissolve.", "A charged defect comes with free carriers or with other defects that balance its charge, and their own scattering is left out, as is any heat that carriers conduct. For a shallow dopant, the free carriers can scatter more than the dopant does.", "Scattering by the defect's spin, or by its hopping between equivalent distortions, is left out.", "Spin–orbit coupling is left out.", "In r²SCAN, the added resistivity at 1e20 per cm³ changes by 1.2% without the finest mesh of wavevectors, by relaxation times.", "In the small supercell, one k-point leaves a force of up to 0.83 eV/Å in r²SCAN on the structure that was relaxed with several. So the defect feels its periodic images strongly there, and the other methods' differences from r²SCAN are less sure.", "The pure crystal's own force constants and scattering rates were calculated once beforehand, in 65 core-hours, which the runs below leave out.", "VASP prints its BRMIX warning once in a charged cell's first, rough run, since that starts from neutral atoms' density. That one is harmless."]}, "run_times": ["r²SCAN relaxation in VASP, 2 runs (65 to 217 atoms): 458 to 1,126 s each on 32 vCPUs (AMD EPYC).", "r²SCAN relaxation in VASP (65 atoms): 56 s on 16 vCPUs (AMD EPYC).", "r²SCAN force constants in VASP (65 atoms): 1,788 s on 16 vCPUs (AMD EPYC).", "the change in the force constants, and the supercell's stability, 4 runs: 2 s each on 4 vCPUs (AMD EPYC, Intel Xeon).", "r²SCAN force constants in VASP, 9 runs (217 atoms): 979 to 2,417 s each on 32 vCPUs (AMD EPYC, Intel Xeon).", "the T-matrix, and the Boltzmann equation in phono3py, 3 runs: 275 to 387 s each on 16 vCPUs (AMD EPYC, Intel Xeon).", "the scattering's phase shifts, for any resonances, 3 runs: 69 to 96 s each on 16 vCPUs (AMD EPYC).", "HSE06 relaxation in VASP (65 atoms): 910 s on 16 vCPUs (Intel Xeon).", "HSE06 single point, with the orbitals' phases, in VASP (65 atoms): 217 s on 16 vCPUs (AMD EPYC).", "HSE06 force constants in VASP, 2 runs (65 atoms): 3,305 to 5,872 s each on 16 vCPUs (AMD EPYC).", "PBEsol relaxation in VASP (65 atoms): 97 s on 16 vCPUs (AMD EPYC).", "PBEsol force constants in VASP (65 atoms): 790 s on 16 vCPUs (AMD EPYC)."]}